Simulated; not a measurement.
{"formula": "LaPdAsO", "space_group": "P4/nmm", "property": "electric field gradients and quadrupole couplings", "method": {"name": "r²SCAN", "program": "dft", "known_error": "In our tests on 74 crystals, 83 quadrupole couplings of various elements lay typically 10% from the measured ones, and within 25% four times in five, though small ones can be far off."}, "notes": ["The gradients are for atoms at rest. Vzz is the tensor's principal value of largest size. A coupling is the size of eQVzz/h, for the isotope's tabulated quadrupole moment Q (Stone, IAEA, INDC(NDS)-0833, 2021)."], "caution": "Some of these results are doubtful; see the notes after them.", "values": {"sites": {"La": {"Vzz_1e21_V_per_m2": 10.2, "asymmetry": 0.0, "isotope": "139La", "quadrupole_coupling_size_MHz": 50.8, "highest_NQR_line_MHz": 10.9}, "Pd": {"Vzz_1e21_V_per_m2": null}, "As": {"Vzz_1e21_V_per_m2": 2.72, "asymmetry": 0.0, "Vzz_axis": "along c", "isotope": "75As", "quadrupole_coupling_size_MHz": 20.5, "highest_NQR_line_MHz": 10.2}, "O": {"Vzz_1e21_V_per_m2": 0.53, "asymmetry": 0.0, "isotope": "17O", "quadrupole_coupling_size_MHz": 0.327, "highest_NQR_line_MHz": 0.098}}}, "structure": {"origin_choice": 2, "cell": {"a": 4.237, "c": 8.345}, "sites": [["La", "2c", 0.25, 0.25, 0.3627], ["Pd", "2a", 0.75, 0.25, 0], ["As", "2c", 0.25, 0.25, 0.8441], ["O", "2b", 0.75, 0.25, 0.5]], "relaxed_in": "r²SCAN", "starting_structure": "a calculated one from the Alexandria database"}, "ground_state": {"method": "r²SCAN", "program": "dft", "energy_above_hull_meV_per_atom": 0, "magnetic_order": "none"}, "notes_on_the_results": {"notes": ["In 10²¹ V/m², Vzz comes out as +4.95 (asymmetry 0.00) at Pd. That isn't given as a value, since it's what is left of large parts that cancel, on which our codes have disagreed.", "By Löwdin's projections, As's p orbital along the axis of Vzz holds 1.19 electrons, and the two across it 1.26 each on average. These counts move charge from anions to cations, so they compare only between sites with like neighbours, and to about 0.03 electron. In our tests an imbalance of under 0.2 electron followed the gradient poorly.", "At La and O, a coarser mesh of k-points may change the gradient by up to a quarter, or by 0.04 × 10²¹ V/m² where it is small."]}, "run_times": {"this_property": ["r²SCAN single point with electric field gradients (8 atoms, 2,700 k-points): 14 s on 16 vCPUs (AMD EPYC).", "r²SCAN single point with electric field gradients (8 atoms, 1,210 k-points): 27 s on 4 vCPUs (AMD EPYC).", "r²SCAN single point (8 atoms, 576 k-points): 20 s on 4 vCPUs (AMD EPYC).", "Together these used 6.9 vCPU-minutes."]}}